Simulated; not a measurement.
{"formula": "K2Hg3Ge2Te8", "space_group": "C2", "property": "relaxed structure and formation energy", "method": {"name": "r²SCAN+rVV10", "program": "dft"}, "notes": ["A learned potential took the relaxation's first steps, and DFT finished it. No distortion of lower symmetry was looked for, except any that an order of spins or orbitals brings, so the crystal may be unstable against one.", "The values with spin–orbit coupling rest on a further run, with no atom moved. All the others leave it out.", "The hull is built from a list of measured and predicted phases of these elements, in the same method. Most of those were relaxed by a learned potential and then loosely by DFT, which in a few left the potential's cell as it was.", "A label such as Hg1 counts that element's sites, in the structure's order.", "Our list of phases has no other structure of this formula, so none was compared.", "Without spin–orbit coupling, a narrow gap in r²SCAN+rVV10 of a compound of Sb, Te, Hg or Tl can be too wide as well as too narrow."], "caution": "Some of these results are doubtful; see the notes after them.", "structure": {"cell": {"a": 10.891, "b": 9.131, "c": 10.717, "beta": 90.62}, "sites": [["K", "4c", 0.236, 0, 0.747], ["Hg", "2a", 0, 0.3374, 0], ["Hg", "2a", 0, 0.7737, 0], ["Hg", "2b", 0, 0.6639, 0.5], ["Ge", "4c", 0.2344, 0.501, 0.7569], ["Te", "4c", 0.0375, 0.3397, 0.7509], ["Te", "4c", 0.0635, 0.8552, 0.2494], ["Te", "4c", 0.2396, 0.6566, 0.9552], ["Te", "4c", 0.2408, 0.6578, 0.554]], "relaxed_in": "r²SCAN+rVV10", "before_relaxation": {"source": "a guess, made by putting other elements into another crystal's structure, and relaxing or resizing it with learned potentials", "space_group": "C2", "cell": {"a": 10.908, "b": 9.482, "c": 10.738, "beta": 91.12}, "sites": [["K", "4c", 0.2334, 0, 0.7416], ["Hg", "2a", 0, 0.3272, 0], ["Hg", "2a", 0, 0.7568, 0], ["Hg", "2b", 0, 0.6734, 0.5], ["Ge", "4c", 0.2321, 0.4982, 0.7601], ["Te", "4c", 0.0367, 0.3386, 0.7522], ["Te", "4c", 0.0658, 0.8549, 0.2471], ["Te", "4c", 0.2391, 0.6515, 0.9582], ["Te", "4c", 0.2391, 0.6564, 0.5601]]}}, "values": {"formation_energy_eV_per_atom": -0.378, "energy_above_hull_meV_per_atom": 20, "cohesive_energy_eV_per_atom": 2.53, "band_gap_eV": 0.65, "gap_is_direct": true, "least_direct_gap_eV": 0.65, "density_g_per_cm3": 5.75, "volume_Å3_per_atom": 35.52, "magnetic_order": "none", "formation_energy_with_spin_orbit_eV_per_atom": -0.38, "band_gap_with_spin_orbit_eV": 0.65, "least_direct_gap_with_spin_orbit_eV": 0.65, "dimensions_of_bonding": 3, "is_polar": true, "nearest_neighbours_Å": {"Ge–Te": 2.56, "Hg–Te": 2.68, "K–Te": 3.5}, "neighbours": {"K": "8 Te at 3.50 to 3.91 Å [KTe₈ triangular dodecahedron]", "Hg1": "4 Te (2 at 2.71 and 2 at 3.31 Å, the nearest two 179° apart) [HgTe₄, with angles of 90, 120 and 179°; 2 more Te at 3.94 Å]", "Hg2": "4 Te (2 at 2.85 and 2 at 2.86 Å) [HgTe₄, with angles of 92, 99, 136 and 150°]", "Hg3": "4 Te (2 at 2.68 and 2 at 3.28 Å, the nearest two 178° apart) [HgTe₄, with angles of 88, 93, 116 and 178°]", "Ge": "4 Te (1 at 2.56, 1 at 2.57 and 2 at 2.60 Å) [GeTe₄ tetrahedron, angles 103 to 114°]", "Te1 and Te4": "1 Ge at 2.60 Å, 1 Hg at 2.68 to 2.71 Å (Ge–Te–Hg 96 to 99°) and 2 K at 3.54 to 3.78 Å", "Te2 and Te3": "1 Ge at 2.56 to 2.57 Å, 2 Hg (1 at 2.85 to 2.86 and 1 at 3.28 to 3.31 Å) and 2 K at 3.50 to 3.91 Å"}, "shortest_distances_of_other_pairs_Å": {"Hg–Ge": 3.96, "Hg–Hg": 3.98}, "lowest_mixture_of_other_formulas": [{"formula": "K2HgGeTe4", "space_group": "I-42m", "share_of_atoms": 0.533, "formation_energy_eV_per_atom": -0.634, "structure_is_from": "Alexandria"}, {"formula": "Hg2GeTe4", "space_group": "I-4", "share_of_atoms": 0.467, "formation_energy_eV_per_atom": -0.128, "structure_is_by_analogy": true}], "energy_above_that_mixture_meV_per_atom": 20}, "notes_on_the_results": {"notes": ["With a gap as narrow as this crystal's, r²SCAN+rVV10 can put the wrong valley lowest, as it does in Ge.", "Through their 4 Te, Hg1 and Hg3 each share corners with 2 Hg (Hg–Te–Hg 125°) and 4 Ge. Through its 4 Te, Hg2 shares corners with 4 Hg (Hg–Te–Hg 125°) and 4 Ge. Through its 4 Te, Ge shares corners with 6 Hg. That count leaves out K.", "The formation energy is relative to bcc K, solid Hg, diamond Ge and trigonal Te.", "No moments survive from a start with parallel spins.", "The band gap is direct, at the zone-boundary point k = (1, 0, 0). Here k is in the reciprocal axes of the conventional cell."], "on_the_method": {"known_error": "On compounds with a large volume per atom in our tests, it missed measured formation enthalpies by 0.06 eV per atom and volumes by 1.7% on average. Its competing phases and elements may have used any of our builds. Put on one zero, their energies agreed within 0.13 meV per atom in nine of ten, but about one magnetic run in fifty ended in another state."}}, "run_times": {"relaxation_and_ground_state": ["The learned potential PET-MAD, first guess at the structure, which DFT may not use (15 atoms): 15 s on 4 vCPUs (Intel Xeon).", "r²SCAN+rVV10 single point, 2 runs (15 atoms): 18 s (24 k-points, spin-polarised) and 23 s (128 k-points) on 16 vCPUs (Intel Xeon).", "r²SCAN+rVV10 single point (15 atoms, 30 k-points): 44 s on 4 vCPUs (Intel Xeon).", "r²SCAN+rVV10 relaxation, 2 runs (15 atoms): 16 s (72 k-points, 2 steps) and 56 s (32 k-points, 9 steps) on 16 vCPUs (Intel Xeon).", "r²SCAN+rVV10 single point with band energies, 2 runs (15 atoms, 48 k-points): 16 s (bands at 5 k-points) and 39 s (bands at 87 k-points) on 16 vCPUs (Intel Xeon).", "r²SCAN+rVV10+SOC single point with band energies (15 atoms, 30 k-points, bands at 9 k-points): 29 s on 16 vCPUs (Intel Xeon).", "Together these used 56 vCPU-minutes."]}}